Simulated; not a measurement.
{"formula": "SnO2", "space_group": "P4_2/mnm", "property": "relaxed structure and ground state", "method": {"name": "revPBE", "program": "dft", "in_general": "The crystal is relaxed with density functional theory in a plane-wave PAW code, using revPBE, a GGA functional, with spin. DFT starts from a learned potential's guess (PET-MAD or PET-OMat) where that lies near the starting structure, and from the starting structure too where the guess goes far. A few collinear magnetic orders are tried wherever a moment survives, and the relaxation keeps the starting symmetry unless such an order lowers it. All this is at 0 K, for perfectly ordered crystals, without zero-point energy, spin–orbit coupling, a Hubbard U or long-range dispersion forces."}, "values": {"volume_Å3_per_atom": 12.79, "density_g_per_cm3": 6.52, "formation_energy_eV_per_atom": -1.447, "band_gap_eV": 0.59, "least_direct_gap_eV": 0.59, "magnetic_order": "none"}, "structure": {"cell": {"a": 4.862, "c": 3.247}, "sites": [["Sn", "2a", 0, 0, 0], ["O", "4f", 0.3068, 0.3068, 0]], "relaxed_in": "revPBE", "starting_structure": "a measured one from the Crystallography Open Database", "before_relaxation": {"space_group": "P4_2/mnm", "cell": {"a": 4.737, "c": 3.186}, "sites": [["Sn", "2a", 0, 0, 0], ["O", "4f", 0.3056, 0.3056, 0]]}}, "measured": ["Measured at an unlisted temperature: a = 4.737 Å and c = 3.186 Å (Bolzan et al., Acta Crystallographica B, 1997; COD 2101853). The relaxed volume is 7.4% larger. In the measured cell, the relaxed fractional coordinates put every atom within 0.01 Å of its measured place."], "notes_on_the_results": {"notes": ["Relaxed SnO₂: space group P4_2/mnm, 6 atoms in the primitive cell, 12.79 Å³ per atom, 6.52 g/cm³", "Neighbours: Sn has 6 O (4 at 2.10 and 2 at 2.11 Å) [SnO₆ octahedron, angles 79 to 101°]. O has 3 Sn (2 at 2.10 and 1 at 2.11 Å). The shortest Sn–Sn distance is 3.25 Å.", "Formation energy: −1.447 eV per atom, from grey Sn (space group Fd-3m) and O₂ molecules.", "Magnetism: no moments survive from a start with parallel spins.", "Band gap (revPBE): 0.59 eV, direct, at Γ."]}, "run_times": {"this_calculation": ["revPBE single point, 2 runs (6 atoms): 3 s (175 k-points, spin-polarised) and 3 s (504 k-points) on 4 vCPUs (Intel Xeon).", "revPBE relaxation, 2 runs (6 atoms): 2 s (216 k-points, 2 steps) and 6 s (175 k-points, 6 steps) on 4 vCPUs (Intel Xeon).", "revPBE single point with band energies, 2 runs (6 atoms, 300 k-points): 2 s (bands at 3 k-points) and 4 s (bands at 163 k-points) on 4 vCPUs (Intel Xeon).", "Together these used 80 vCPU-seconds."]}}